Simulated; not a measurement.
{"formula": "Cd3BeSe4", "space_group": "P-43m", "property": "spin–orbit splittings at the band edges", "method": {"name": "r²SCAN with spin–orbit coupling", "program": "dft", "known_error": "In our tests on 11 semiconductors with no atom heavier than tellurium, r²SCAN's split-off energies were typically 5% under the measured ones (in Carrier and Wei, arXiv:cond-mat/0403409), while its gaps are usually too narrow, and its spin splittings have had only one test against measurement (Sakano et al., arXiv:1205.3005)."}, "notes": ["The bands, and so the gap, were made self-consistent with spin–orbit coupling, with no atom moved.", "The remaining notes are on the crystal's structure and ground state.", "The gap in r²SCAN+rVV10 is typically 20 to 30% too narrow, by our tests."], "values": {"r²SCAN_gap_without_the_coupling_eV": 1.68, "r²SCAN_gap_with_the_coupling_eV": 1.56, "valence_top_at": "Γ", "conduction_bottom_at": "Γ", "valence_split_off_energy_eV": 0.36, "valence_spin_splitting_meV": 0, "conduction_spin_splitting_meV": 0, "conduction_spin_splitting_coefficient_α_eV_Å": "under 0.05"}, "structure": {"cell": {"a": 5.855}, "sites": [["Cd", "3c", 0, 0.5, 0.5], ["Be", "1a", 0, 0, 0], ["Se", "4e", 0.2238, 0.2238, 0.2238]], "relaxed_in": "r²SCAN+rVV10", "starting_structure": "a calculated one from the Alexandria database"}, "ground_state": {"method": "r²SCAN+rVV10", "program": "dft", "energy_above_hull_meV_per_atom": 37, "magnetic_order": "none"}, "notes_on_the_results": {"notes": ["Without the coupling, the valence edge at Γ is a threefold level. With it, the edge there is fourfold, counting spins, and a twofold level lies 363 meV lower, which is the split-off energy.", "Without the coupling, the conduction edge isn't a threefold level that lies clear of the other bands, so it gets no split-off energy.", "Spins at the valence edge: the band's two branches lie within 1 meV of each other. At Γ the level is fourfold, or nearly, so no one linear coefficient describes it.", "Spins at the conduction edge: the band's two branches lie within 1 meV of each other. Near Γ they have no splitting that is linear in k, or one with a coefficient under 0.05 eV Å."]}, "run_times": {"this_property": ["r²SCAN single point, 2 runs (8 atoms): 6 s (54 k-points) and 11 s (256 k-points) on 4 vCPUs (AMD EPYC).", "r²SCAN single point with band energies, 2 runs (8 atoms, 54 k-points): 7 s (bands at 6 k-points) and 8 s (bands at 19 k-points) on 4 vCPUs (AMD EPYC).", "r²SCAN+SOC single point with band energies (8 atoms, 54 k-points, with a search for the band edges over many further k-points): 21 s on 16 vCPUs (AMD EPYC).", "Together these used 7.7 vCPU-minutes."]}}